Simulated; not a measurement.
{"formula": "Au6Zn8Ge", "space_group": "R-3", "property": "electric field gradients and quadrupole couplings", "method": {"name": "r²SCAN", "program": "dft", "known_error": "These runs use's own PAW data, which differ from the ground state's."}, "notes": ["The gradients are for atoms at rest. Vzz is the tensor's principal value of largest size. A coupling is the size of eQVzz/h, for the isotope's tabulated quadrupole moment Q (Stone, IAEA, INDC(NDS)-0833, 2021). A site's number counts its element's sites in the structure's order.", "Spin–orbit coupling is left out, which can move the gradients at and beside Au. In our tests it moved some heavy elements' by next to nothing, and Bi's in Bi₂Se₃ by over half."], "caution": "Some of these results are doubtful; see the notes after them.", "values": {"sites": {"Au": {"Vzz_1e21_V_per_m2": -6.02, "asymmetry": 0.7, "Vzz_axis": "at 20° to its shortest bond (to Zn)", "isotope": "197Au", "quadrupole_coupling_size_MHz": 79.7, "highest_NQR_line_MHz": 42.9}, "Zn1": {"Vzz_1e21_V_per_m2": 6.76, "asymmetry": 0.0, "isotope": "67Zn", "quadrupole_coupling_size_MHz": 19.9, "highest_NQR_line_MHz": 5.98}, "Zn2": {"Vzz_1e21_V_per_m2": -4.17, "asymmetry": 0.2, "isotope": "67Zn", "quadrupole_coupling_size_MHz": 12.3, "highest_NQR_line_MHz": 3.66}, "Ge": {"Vzz_1e21_V_per_m2": 9.88, "asymmetry": 0.0, "isotope": "73Ge", "quadrupole_coupling_size_MHz": 46.8, "highest_NQR_line_MHz": 7.81}}}, "structure": {"cell": {"a": 7.461, "c": 16.205}, "sites": [["Au", "18f", 0.0012, 0.3362, 0.0566], ["Zn", "6c", 0, 0, 0.3319], ["Zn", "18f", 0.0019, 0.3392, 0.8803], ["Ge", "3a", 0, 0, 0]], "relaxed_in": "r²SCAN", "starting_structure": "a calculated one from the Alexandria database"}, "ground_state": {"method": "r²SCAN", "program": "dft", "energy_above_hull_meV_per_atom": 44, "magnetic_order": "none"}, "notes_on_the_results": {"notes": ["At Au, a coarser mesh of k-points changes the gradient by 6%.", "By Löwdin's projections in the DFT code, Au's d orbitals hold 9.75 electrons, and dxy + dx²−y² − (dxz + dyz)/2 − dz² is −0.01, with z along the axis of Vzz. These counts move charge from anions to cations, so they compare only between sites with like neighbours, and to about 0.03 electron. A positive imbalance makes Vzz more positive, but uneven p orbitals, which aren't counted, often outweigh it.", "The gradient at Au is less sure than the known error says. Those of linear gold(I) were 11 to 38% too small, and those of square-planar gold(III) up to 1.9 mm/s off, most of all where the measured one is near zero.", "At Zn1, Zn2 and Ge, a coarser mesh of k-points may change the gradient by up to a quarter, or by 0.04 × 10²¹ V/m² where it is small."]}, "run_times": {"this_property": ["r²SCAN single point with electric field gradients (15 atoms, 9×9×9 k-mesh): 74 s on 4 vCPUs (Intel Xeon).", "r²SCAN single point with electric field gradients on a coarser k-mesh as a check (15 atoms, 7×7×7 k-mesh): 33 s on 4 vCPUs (Intel Xeon).", "r²SCAN single point (15 atoms, 7×7×7 k-mesh): 21 s on 16 vCPUs (Intel Xeon).", "Together these used 13 vCPU-minutes."]}}